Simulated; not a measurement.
{"material": "amorphous SiO₂/largely crystalline HfO₂ with an oxide layer of 50% Rb and 50% Zr", "family": "dipole layers between amorphous silica and largely crystalline hafnia", "design": {"dopant": "Rb", "codopant": "Zr", "share": 50}, "added_cations_1e14_per_cm2": {"Rb": 3.63, "Zr": 3.63}, "method": "Learned potentials made this structure. NEP89 quenched the two films, and PET-MAD relaxed them, and then, with every mass set to 25 u, melted the middle of the stack at 5000 K, held it at 3200 K for 4.5 ps, cooled it to 1400 K in 9 ps and then to 100 K, and relaxed it. r²SCAN at 500 eV (PAW, Γ point, dipole correction) then relaxed it for up to 12 steps, towards 0.12 eV/Å. Atoms tagged 0 stayed where the potentials put them, and those tagged 2 moved as one body. The undoped stacks' and crystalline oxides' values were calculated beforehand in the DFT code, with the same PAW files. A threshold shift is the vacuum step of a blank, which is the same stack with a layer of HfO₂, less this stack's.", "check_against_measurements": "This method missed its check: for six elements, differences between mean shifts were 0.32 V off, where 0.25 was allowed and predicting no change gives 0.44. That supports a large change's direction, and not its size. The other quantities are unchecked. No measured shift was compared for Rb. No measured shift was compared for Zr.", "limits": "There is no silicon channel, gate metal or fixed charge, and the layer was put at the interface by hand. The potentials have no explicit long-range electrostatics. PET-MAD's energies favour large dipoles more than r²SCAN's do, so it probably exaggerates differences between layers. The slab's free faces can set its gap. The melt's height is fixed by an assumed volume for each oxide, which the added thickness mostly repeats.", "note": "This is one small glass. Its step scatters from glass to glass by 0.6 to 1.2 V, depending on the layer, so only the mean of many is a prediction. A state's shares are as the DFT code divides it among the atoms, and another division would give other shares.", "zero_of_the_shifts": "The blank only adds HfO₂ to HfO₂, which should shift nothing, yet its vacuum step lies 0.26 ± 0.05 V from that of the stack with no layer, for an unknown cause. So the zero of these shifts is unsure by about that much, and those from the blank were mostly more negative than the measured ones.", "threshold_shift_of_all_cells_V": {"mean": -1.13, "standard_error": 0.084, "cells": 127, "mean_from_the_stack_with_no_layer": -0.869}, "r2SCAN": {"vacuum_step_hafnia_less_silica_eV": 0.402, "slab_gap_eV": 3.781, "highest_filled_state_shares": {"O": 0.95, "Si": 0.02, "Hf": 0.0, "Rb": 0.01, "Zr": 0.02}, "lowest_empty_state_shares": {"O": 0.67, "Si": 0.27, "Hf": 0.0, "Rb": 0.05, "Zr": 0.0}, "threshold_shift_V": -1.741, "largest_force_left_eV_per_angstrom": 0.061, "dopants": {"Rb": {"effective_coordination_number": 5.44, "oxygen_bond_angstrom": 2.97, "share_of_its_oxygens_on_Si": 0.73, "share_of_its_oxygens_on_Hf": 0.27}, "Zr": {"effective_coordination_number": 4.5, "oxygen_bond_angstrom": 2.025, "share_of_its_oxygens_on_Si": 0.4, "share_of_its_oxygens_on_Hf": 0.47}}, "Si_O_Si_bridges": 44, "oxygens_on_one_Si": 8, "O_O_bonds": 0}, "structure_from_the_learned_potentials": {"cell_angstrom": [10.5, 10.5, 30.0], "elements": "O Si O O O O Si O O O Si O O O Si O O Si O Si O Si O O O Si O Si Si O Si Si O O O O Si O O O O O Si O O O O O Si Si Si Si O O O O O O O O Si O O Si Si Si O O Si O Si O Hf O O O Hf Hf Hf O O O Hf Hf O O O Hf Hf O O Hf O O O O Hf O O Hf Hf Hf O O O O O O Hf O Hf O O O O O Hf O Hf Hf O Hf O Hf O O O O O O Hf O Hf O O O O O Hf Hf O O O O O Rb Rb O O Rb O Rb O Zr Zr O O Zr O O Zr O", "tags": "101011110110010110111010100010111101110000100001001010100100000101101100222222211122122112121111122112221122211121212121212121212211221212111211111111111111111111", "positions_angstrom": [[8.161, 2.633, 13.282], [9.276, 6.598, 9.089], [1.521, 9.994, 12.456], [2.996, 5.014, 5.372], [6.296, 2.92, 10.585], [9.962, 9.122, 11.175], [10.405, 5.998, 13.897], [3.827, 10.315, 14.088], [1.563, 6.036, 7.103], [8.9, 6.589, 10.653], [2.26, 9.877, 13.98], [9.256, 2.443, 7.657], [2.486, 1.594, 9.097], [7.34, 0.722, 11.631], [8.118, 1.306, 7.546], [9.462, 0.389, 13.068], [1.15, 4.938, 14.05], [5.619, 5.34, 8.643], [3.191, 1.344, 11.486], [3.571, 0.714, 10.042], [9.12, 5.005, 13.616], [3.418, 9.474, 7.626], [4.287, 3.778, 12.057], [8.483, 7.932, 8.571], [2.366, 2.655, 13.574], [4.455, 5.193, 6.075], [5.246, 6.572, 5.713], [1.819, 4.564, 6.44], [7.948, 1.014, 13.148], [4.248, 5.209, 7.733], [2.928, 2.829, 12.089], [0.368, 2.968, 10.546], [0.881, 2.88, 15.881], [9.53, 3.692, 11.236], [0.328, 7.123, 9.036], [8.107, 8.014, 12.829], [0.048, 10.478, 11.907], [1.745, 3.551, 11.222], [0.644, 3.569, 8.944], [4.739, 2.2, 7.789], [10.146, 8.079, 6.662], [4.772, 8.794, 7.051], [9.287, 7.732, 11.85], [6.522, 4.073, 8.124], [7.016, 1.912, 6.512], [3.622, 9.763, 9.229], [6.17, 6.789, 8.171], [5.175, 0.657, 10.238], [5.922, 2.996, 7.033], [5.887, 7.631, 6.798], [6.59, 1.372, 10.37], [8.675, 8.676, 7.145], [2.102, 8.37, 14.582], [8.685, 10.321, 7.194], [0.211, 1.34, 10.889], [0.257, 4.085, 6.337], [2.465, 3.141, 6.961], [0.077, 6.912, 12.553], [2.119, 8.528, 7.48], [7.323, 1.287, 8.961], [10.026, 3.853, 7.79], [3.101, 0.407, 6.893], [5.366, 3.873, 5.773], [5.711, 4.176, 11.352], [0.922, 7.451, 7.542], [8.489, 4.016, 12.504], [6.995, 4.678, 12.2], [9.201, 5.213, 8.191], [1.824, 3.623, 14.768], [5.336, 5.326, 10.233], [3.167, 1.871, 7.641], [7.318, 8.254, 6.308], [9.72, 2.455, 23.098], [8.365, 9.458, 24.559], [3.114, 5.954, 24.568], [8.364, 5.954, 24.56], [9.733, 5.953, 23.091], [7.063, 4.202, 24.197], [9.732, 9.456, 23.09], [6.954, 5.965, 20.812], [1.702, 2.455, 20.898], [9.526, 7.716, 18.971], [1.818, 7.704, 24.198], [7.07, 7.705, 24.19], [3.096, 6.776, 16.677], [8.306, 0.718, 22.608], [5.915, 2.457, 24.626], [0.255, 2.486, 19.518], [8.107, 7.708, 20.453], [3.056, 4.197, 22.617], [0.607, 9.506, 17.111], [1.81, 0.706, 24.205], [9.464, 5.951, 20.928], [6.845, 0.633, 18.839], [4.248, 5.908, 20.977], [4.321, 0.675, 19.017], [5.551, 9.422, 19.037], [0.662, 2.455, 24.628], [5.585, 4.202, 22.813], [5.669, 2.286, 18.906], [2.912, 4.188, 20.51], [4.48, 5.955, 23.096], [0.337, 4.202, 22.815], [5.925, 5.96, 24.618], [4.253, 2.566, 20.777], [9.446, 2.463, 21.024], [3.069, 7.707, 22.614], [5.584, 0.709, 22.814], [4.468, 2.456, 23.105], [4.216, 9.48, 20.936], [2.945, 0.748, 20.466], [6.769, 7.598, 18.829], [5.926, 9.453, 24.62], [6.952, 9.411, 20.616], [5.595, 7.706, 22.802], [9.573, 0.787, 19.014], [7.063, 0.708, 24.197], [9.501, 4.153, 19.026], [4.48, 9.456, 23.098], [0.27, 9.461, 19.194], [3.106, 2.458, 24.586], [2.861, 7.773, 20.465], [8.307, 4.196, 22.609], [8.034, 4.2, 20.47], [0.673, 5.958, 24.622], [4.28, 7.703, 19.066], [3.114, 9.458, 24.57], [1.539, 0.947, 18.802], [0.336, 0.709, 22.814], [3.055, 0.718, 22.619], [5.55, 6.021, 19.372], [5.761, 2.162, 16.889], [1.812, 4.202, 24.204], [8.357, 2.457, 24.577], [1.562, 4.027, 18.905], [0.347, 7.705, 22.805], [6.628, 4.289, 18.881], [8.32, 7.707, 22.604], [8.093, 0.66, 20.453], [0.246, 5.988, 19.248], [9.479, 9.451, 20.909], [0.672, 9.452, 24.621], [4.057, 4.587, 18.743], [1.51, 7.744, 18.859], [3.137, 4.097, 15.57], [2.333, 6.819, 11.098], [8.324, 3.789, 16.346], [3.285, 1.04, 16.477], [1.224, 0.295, 14.807], [5.664, 8.914, 12.488], [6.932, 0.517, 14.293], [8.198, 8.774, 15.716], [1.717, 9.551, 20.603], [1.346, 7.681, 16.355], [5.118, 0.597, 15.757], [0.773, 5.81, 17.259], [5.558, 9.647, 16.943], [1.428, 0.97, 16.603], [6.996, 2.426, 20.555], [10.254, 6.929, 15.183], [2.678, 4.986, 17.256], [1.736, 5.952, 20.631]]}, "structure_after_r2SCAN": {"cell_angstrom": [10.5, 10.5, 30.0], "elements": "O Si O O O O Si O O O Si O O O Si O O Si O Si O Si O O O Si O Si Si O Si Si O O O O Si O O O O O Si O O O O O Si Si Si Si O O O O O O O O Si O O Si Si Si O O Si O Si O Hf O O O Hf Hf Hf O O O Hf Hf O O O Hf Hf O O Hf O O O O Hf O O Hf Hf Hf O O O O O O Hf O Hf O O O O O Hf O Hf Hf O Hf O Hf O O O O O O Hf O Hf O O O O O Hf Hf O O O O O Rb Rb O O Rb O Rb O Zr Zr O O Zr O O Zr O", "tags": "101011110110010110111010100010111101110000100001001010100100000101101100222222211122122112121111122112221122211121212121212121212211221212111211111111111111111111", "positions_angstrom": [[8.34, 2.667, 13.23], [9.276, 6.598, 9.089], [1.724, 10.088, 12.166], [2.996, 5.014, 5.372], [6.176, 2.874, 10.588], [10.073, 9.154, 11.068], [10.53, 6.063, 13.786], [4.073, 10.386, 13.783], [1.563, 6.036, 7.103], [8.887, 6.627, 10.645], [2.525, 9.944, 13.681], [9.256, 2.443, 7.657], [2.486, 1.594, 9.097], [7.49, 0.773, 11.562], [8.118, 1.306, 7.546], [9.654, 0.424, 12.966], [1.255, 4.99, 13.941], [5.619, 5.34, 8.643], [3.372, 1.512, 11.42], [3.627, 0.721, 10.04], [9.21, 5.091, 13.555], [3.418, 9.474, 7.626], [4.328, 3.931, 12.108], [8.483, 7.932, 8.571], [2.398, 2.702, 13.499], [4.455, 5.193, 6.075], [5.246, 6.572, 5.713], [1.819, 4.564, 6.44], [8.149, 1.048, 13.05], [4.248, 5.209, 7.733], [2.999, 2.943, 12.052], [0.436, 3.019, 10.522], [1.034, 2.907, 15.778], [9.607, 3.761, 11.189], [0.328, 7.123, 9.036], [8.319, 8.1, 12.841], [0.19, 10.517, 11.763], [1.815, 3.624, 11.161], [0.644, 3.569, 8.944], [4.739, 2.2, 7.789], [10.146, 8.079, 6.662], [4.772, 8.794, 7.051], [9.412, 7.78, 11.784], [6.522, 4.073, 8.124], [7.016, 1.912, 6.512], [3.622, 9.763, 9.229], [6.17, 6.789, 8.171], [5.24, 0.529, 10.238], [5.922, 2.996, 7.033], [5.887, 7.631, 6.798], [6.597, 1.351, 10.373], [8.675, 8.676, 7.145], [2.353, 8.375, 14.115], [8.685, 10.321, 7.194], [0.271, 1.397, 10.787], [0.257, 4.085, 6.337], [2.465, 3.141, 6.961], [0.198, 6.908, 12.397], [2.119, 8.528, 7.48], [7.323, 1.287, 8.961], [10.026, 3.853, 7.79], [3.101, 0.407, 6.893], [5.366, 3.873, 5.773], [5.75, 4.192, 11.356], [0.922, 7.451, 7.542], [8.595, 4.068, 12.466], [7.078, 4.66, 12.145], [9.201, 5.213, 8.191], [1.945, 3.708, 14.694], [5.388, 5.341, 10.23], [3.167, 1.871, 7.641], [7.318, 8.254, 6.308], [10.367, 2.637, 22.784], [9.012, 9.64, 24.245], [3.761, 6.136, 24.255], [9.012, 6.136, 24.246], [10.38, 6.135, 22.778], [7.71, 4.384, 23.884], [10.38, 9.638, 22.776], [7.583, 6.141, 20.505], [2.329, 2.635, 20.552], [10.118, 7.869, 18.676], [2.465, 7.886, 23.884], [7.717, 7.887, 23.876], [3.568, 7.02, 16.219], [8.953, 0.9, 22.294], [6.562, 2.639, 24.312], [0.872, 2.671, 19.179], [8.713, 7.887, 20.155], [3.704, 4.379, 22.303], [1.088, 9.574, 16.86], [2.457, 0.888, 23.892], [10.087, 6.126, 20.629], [7.417, 0.803, 18.545], [4.881, 6.077, 20.67], [4.879, 0.852, 18.714], [6.117, 9.588, 18.801], [1.31, 2.637, 24.314], [6.232, 4.384, 22.5], [6.236, 2.451, 18.669], [3.538, 4.369, 20.201], [5.128, 6.137, 22.782], [0.984, 4.384, 22.501], [6.572, 6.142, 24.304], [4.889, 2.753, 20.448], [10.088, 2.636, 20.693], [3.716, 7.889, 22.3], [6.231, 0.891, 22.5], [5.115, 2.638, 22.791], [4.848, 9.644, 20.607], [3.526, 0.909, 20.164], [7.366, 7.791, 18.531], [6.573, 9.635, 24.306], [7.576, 9.594, 20.332], [6.242, 7.888, 22.488], [10.163, 0.974, 18.658], [7.71, 0.89, 23.883], [10.108, 4.336, 18.726], [5.127, 9.638, 22.784], [0.884, 9.606, 18.949], [3.753, 2.64, 24.272], [3.478, 7.921, 20.172], [8.954, 4.378, 22.296], [8.654, 4.367, 20.173], [1.32, 6.14, 24.308], [4.867, 7.837, 18.751], [3.761, 9.64, 24.256], [2.11, 1.044, 18.525], [0.984, 0.891, 22.501], [3.702, 0.9, 22.305], [6.179, 6.191, 19.078], [6.186, 2.302, 16.631], [2.459, 4.384, 23.891], [9.004, 2.639, 24.263], [2.179, 4.237, 18.596], [0.994, 7.887, 22.491], [7.231, 4.44, 18.591], [8.967, 7.889, 22.29], [8.713, 0.84, 20.131], [0.845, 6.153, 18.987], [10.102, 9.638, 20.594], [1.32, 9.634, 24.307], [4.673, 4.801, 18.424], [2.102, 7.888, 18.601], [3.328, 4.183, 15.363], [2.597, 7.025, 11.347], [8.708, 3.731, 16.176], [3.613, 1.219, 16.14], [1.486, 0.299, 14.565], [5.852, 8.778, 12.486], [7.162, 0.531, 14.188], [8.52, 8.866, 15.71], [2.345, 9.7, 20.338], [1.736, 7.798, 16.006], [5.481, 0.739, 15.586], [1.339, 5.976, 16.957], [5.974, 9.777, 16.72], [1.772, 1.024, 16.349], [7.619, 2.592, 20.269], [10.491, 7.046, 15.033], [3.27, 5.265, 16.984], [2.355, 6.106, 20.351]]}, "run_times": ["melt and quench of 2 cells with the learned potential PET-MAD, 64 runs (162 atoms): 2,123 to 4,220 s each on 4 vCPUs (AMD EPYC, Intel Xeon).", "r²SCAN relaxation, 127 runs (162 atoms): 100 to 1,238 s each on 16 vCPUs (AMD EPYC, Intel Xeon).", "HSE06 single point, 4 runs (162 atoms): 411 to 592 s each on 16 vCPUs (AMD EPYC)."]}